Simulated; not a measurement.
{"formula": "YGa3", "space_group": "R-3m", "property": "orbital make-up of the electronic states", "method": {"name": "r²SCAN, with Löwdin's projections of the states", "program": "our DFT code", "known_error": "In our tests on 61 crystals, our DFT code and VASP agreed within 0.05 eV on a centre and 1 point on a share nine times in ten, but another choice of orbitals often changes a share by 10 to 60% of itself, and typically moves a centre by 0.1 eV, or by 0.3 for an early metal's d and 0.7 for a metal's p."}, "notes": ["Our DFT code projects the states on free atoms' orbitals, made orthogonal by Löwdin's method, and our own script averages over energy, so counts and shares are approximate.", "A shell's centre is the mean energy of the middle 80% of its filled states, over all its element's atoms, and its marks are the means around their 10% and 90% points. Its count includes its share of the bonds, so a formally empty shell has one too.", "Energies are from the Fermi level, and states are counted down to −17 eV. A shell may have gaps between its marks, so its centre is a mean and needn't be a level. Weight in a distant band can pull a mark far out, and the centre too.", "Densities of states are of both spins, and are converged to about 5%, except beside narrow peaks and in dips. Those at the Fermi level are averaged over about 0.1 eV, so beside a steep edge they take in its tail.", "The rest of the states lies in shells that aren't named, such as most elements' outer s, or in no orbital, as between the atoms. Most metals' empty p shells aren't projected on, so their neighbours' counts and shares take in part of that weight.", "The d shell of Y is wide enough to take in part of the neighbours' states, so its weight in the filled states and at the Fermi level can be too high."], "caution": "The crystal's structure or ground state is in some doubt; see the notes after the results.", "values": {"filled_shells": {"Y 4d": {"electrons_per_atom": 2.3, "centre_eV": -2.5, "lower_mark_eV": -6.6, "upper_mark_eV": -0.5}, "Ga 4s": {"electrons_per_atom": 1.1, "centre_eV": -6.19, "lower_mark_eV": -10.1, "upper_mark_eV": -2.3}, "Ga 4p": {"electrons_per_atom": 2.0, "centre_eV": -3.41, "lower_mark_eV": -8.4, "upper_mark_eV": -0.8}}, "states_at_the_fermi_level_per_eV_per_atom": 0.3, "mean_states_per_eV_per_atom_in_ranges_from_the_fermi_level": {"−1.5 to 0 eV": 0.44, "−0.3 to 0 eV": 0.4, "0 to 0.3 eV": 0.24, "0 to 1.5 eV": 0.32}, "shares_at_the_fermi_level_percent": {"Ga 4p": 52, "Y 4d": 33, "Ga 4s": 11, "the rest": 3}, "states_at_the_fermi_level_per_eV_per_atom_of_its_element": {"Y 4d": 0.4, "Ga 4s": 0.044, "Ga 4p": 0.21}}, "structure": {"cell": {"a": 6.238, "c": 20.433}, "sites": [["Y", "3a", 0, 0, 0], ["Y", "6c", 0, 0, 0.2146], ["Ga", "9e", 0.5, 0, 0], ["Ga", "18h", 0.1413, 0.8587, 0.5579]], "relaxed_in": "r²SCAN", "starting_structure": "a calculated one from the Alexandria database"}, "ground_state": {"method": "r²SCAN", "program": "our DFT code", "energy_above_hull_meV_per_atom": 18, "magnetic_order": "none"}, "notes_on_the_results": {"notes": ["Within 1.5 eV of the Fermi level the density of states, per eV and atom and averaged over about 0.1 eV, is highest (0.66) at −1.40 eV. Within 1.5 eV of the Fermi level it is lowest (0.23) at +0.15 eV.", "The remaining notes are on the crystal's structure and ground state.", "Another structure of this formula, one from the Materials Project in space group P6_3/mmc, lies 10 meV per atom below the crystal."]}, "run_times": {"this_property": ["Our DFT code, r²SCAN single point with density of states (12 atoms, 7×7×7 k-mesh, 13×13×13 k-mesh for the density of states): 44 s on 16 vCPUs (Intel Xeon)."]}}